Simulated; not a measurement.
{"formula": "GdZn", "space_group": "Pm-3m", "property": "relaxed structure and formation energy", "method": {"name": "r²SCAN", "program": "dft", "known_error": "On alloys and other crystals with few anions or none in our tests, it missed measured formation enthalpies by 0.05 eV per atom and volumes by 1.5% on average. Its competing phases and elements may have used one too. Put on one zero, their energies agreed within 0.13 meV per atom in nine of ten, but about one magnetic run in fifty ended in another state."}, "notes": ["A learned potential took the relaxation's first steps, and DFT finished it. No distortion of lower symmetry was looked for, except any that an order of spins or orbitals brings, so the crystal may be unstable against one.", "The hull is built from a list of measured and predicted phases of these elements, in the same method. Most of those were relaxed by a learned potential and then loosely by DFT, which in a few left the potential's cell as it was.", "The states at the Fermi level are averaged over about 0.1 eV.", "The formation energy is relative to ferromagnetic hcp Gd and hcp Zn.", "Our list of phases has no other structure of this formula, so none was compared.", "r²SCAN can choose the wrong magnetic order in a metal."], "structure": {"cell": {"a": 3.584}, "sites": [["Gd", "1a", 0, 0, 0], ["Zn", "1b", 0.5, 0.5, 0.5]], "relaxed_in": "r²SCAN", "before_relaxation": {"source": "a measured one from the Crystallography Open Database", "space_group": "Pm-3m", "cell": {"a": 3.618}, "sites": [["Gd", "1a", 0, 0, 0], ["Zn", "1b", 0.5, 0.5, 0.5]]}}, "values": {"formation_energy_eV_per_atom": -0.346, "energy_above_hull_meV_per_atom": 0, "cohesive_energy_eV_per_atom": 3.09, "band_gap_eV": 0.0, "states_at_fermi_level_per_eV_per_atom": 0.61, "unenhanced_sommerfeld_coefficient_mJ_per_K2_per_mol_of_atoms": 1.43, "density_g_per_cm3": 8.03, "volume_Å3_per_atom": 23.01, "magnetic_order": "ferromagnetic", "kind_of_order_is_decided_in_this_method": true, "net_moment_μB_per_formula_unit": 7.74, "dimensions_of_bonding": 3, "is_polar": false, "nearest_neighbours_Å": {"Gd–Zn": 3.1}, "neighbours": {"Gd": "8 Zn at 3.10 Å and 6 Gd at 3.58 Å", "Zn": "8 Gd at 3.10 Å [cube]"}, "shortest_distances_of_other_pairs_Å": {"Zn–Zn": 3.58}, "lowest_mixture_of_other_formulas": [{"formula": "Gd4Zn3", "space_group": "I4/mmm", "share_of_atoms": 0.7, "formation_energy_eV_per_atom": -0.304, "structure_is_by_analogy": true}, {"formula": "GdZn2", "space_group": "Imma", "share_of_atoms": 0.3, "formation_energy_eV_per_atom": -0.405, "structure_is_from": "the Materials Project"}], "energy_above_that_mixture_meV_per_atom": -12}, "measured": ["Measured at an unlisted temperature: a = 3.618 Å (Köbler et al., Journal of Magnetism and Magnetic Materials 25, 124, 1981; COD 1522091). The relaxed volume is 2.8% smaller.", "The measured magnetic order is ferromagnetic, at 5 K, by magnetisation measurements, on a polycrystal (Biswas et al., arXiv:2410.22504, 2024).", "The measured net moment is 7.36 μB per formula unit, at 5 K, from magnetisation curves, on a polycrystal (Biswas et al., arXiv:2410.22504, 2024).", "The measured Curie temperature is 268.5 K, from modified Arrott plots, on a polycrystal (Biswas et al., arXiv:2410.22504, 2024).", "The measured Weiss temperature is 272 K, from a Curie–Weiss fit, on a polycrystal (Biswas et al., arXiv:2410.22504, 2024).", "The measured effective moment of the f ion is 7.8 μB, from a Curie–Weiss fit, on a polycrystal (Biswas et al., arXiv:2410.22504, 2024).", "The measured melting point is 1293 K, by differential thermal analysis (Saccone et al., Zeitschrift für Metallkunde, 2001).", "A real order can be non-collinear, or repeat over a longer distance than any of the few arrangements that are calculated.", "A measured moment includes the orbital part, which a calculation without spin–orbit coupling leaves out.", "Measured: density 7.923 g/cm³ (CsCl type, powder, 302 K, X-ray diffraction).", "Measured: saturation moment per atom 3.75 μB (printed per Gd atom).", "Measured: saturation moment per atom 3.35 μB (CsCl type).", "Measured: volume 23.68 Å³/atom (diffraction)."], "notes_on_the_results": {"notes": ["The relaxed crystal is itself among the listed phases, one from the Materials Project, and the Materials Project or the COD lists a sample in its space group."]}, "run_times": {"relaxation_and_ground_state": ["r²SCAN single point, 8 runs (spin-polarised): from 4 s (2 atoms, 256 k-points) to 69 s (8 atoms, 1,728 k-points) on 4 vCPUs, summing to 2.6 min.", "r²SCAN relaxation, 5 runs (spin-polarised): from 5 s (2 atoms, 2,048 k-points, 4 steps) to 26 s (4 atoms, 2,366 k-points, 4 steps) on 4 vCPUs, summing to 82 s.", "r²SCAN relaxation (8 atoms, 256 k-points, spin-polarised, 5 steps): 8 s on 16 vCPUs (AMD EPYC 9R45).", "r²SCAN single point with band energies (2 atoms, 6,912 k-points, bands at 176 k-points, spin-polarised): 16 s on 4 vCPUs (Intel Xeon Platinum 8375C).", "Together these used 19 vCPU-minutes."]}}